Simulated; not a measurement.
{"material": "amorphous Ba₀.₈Ti₀.₂O₁.₂ on 4H-SiC", "family": "amorphous insulators on GaN and silicon carbide", "design": {"channel": "4H-SiC", "host": "Ba", "guest": "Ti", "share": 0.2, "nitrogen": 0}, "what": "one periodic stack of amorphous Ba₀.₈Ti₀.₂O₁.₂ and 4H-SiC(0001), with two interfaces", "formula": "Ba32Ti8C120H24O60Si120", "method": "Quenched from the melt with the learned potential PET-MAD, and partly relaxed in r²SCAN with the channel's inner planes held. The barriers use this stack's line-up, HSE06 edges for the channel, and dielectric-dependent PBE0 edges for the vibrating glass. The channel is two mirrored halves, whose backs are capped with hydrogen and face each other across a gap.", "check_against_measurements": {"summary": "Barriers for holes were compared with 18 photoemission values from three groups, mostly of simple oxides on GaN. A change of insulator within one group's values was 0.63 eV off, against 1.03 eV for predicting no change, but among the metal oxides alone it was hardly better than predicting no change. Barriers for electrons failed the same check (1.6 eV off, no better than no change), and oxynitrides, the interface's own dipole and the other properties are unchecked.", "properties": {"barrier for holes": {"bar": "missed, with an error in a change of 0.63 eV, where 0.5 was allowed and predicting no change gives 1.03", "least_change_taken_as_resolved": "0.65 eV"}}, "failed": {"barrier for electrons": "an error in a change of 1.63 eV, against a bar of 0.50 and 1.60 for predicting no change"}}, "known_limit": "Against 12 measured cases on GaN and SiC, ten of this method's conduction edges were within about 0.8 eV, as often high as low. MgO's was about 3 eV too low, and that of an oxide of Al and Ti 1.5 eV too high. So a change in the barrier for electrons between insulators was no better than predicting none.", "caveats": ["By our own rule, a cell is partly crystallised if its cations' strongest Bragg peak is over half a perfect crystal's. Glassy ones have 0.15 to 0.4 of it, and some lie between.", "The hybrid's gaps of these glasses can miss those of real films by about 2 eV either way. Silica's is 9.9 eV against a measured 8.9 (Afanas'ev and Stesmans, 2000), and MgO's barriers on GaN are 2.3 eV for holes and 0.1 for electrons, against a measured 1.2 and 2.8 (Supardan and colleagues, 2019)."], "quench_ps": 13.8, "partly_crystallised": false, "strongest_bragg_peak_of_the_cations": 0.36, "barriers_ev": {"electrons": -0.512, "holes": 2.023}, "r2scan_gap_at_one_k_point_ev": 0.856, "largest_force_left_ev_angstrom": 0.087, "structure_from_learned_potential": {"lattice_angstrom": [[9.228, 5.328, 0.0], [-9.228, 5.328, 0.0], [0.0, 0.0, 50.418]], "sites_fractional": [["Si", 0.0048, 0.5007, 0.5461], ["Si", 0.169, 0.8333, 0.5444], ["Si", 0.9963, 0.9972, 0.5446], ["Si", 0.1648, 0.3299, 0.5444], ["Si", 0.3417, 0.6647, 0.5437], ["Si", 0.3313, 0.1684, 0.5435], ["Si", 0.5014, 0.5019, 0.5336], ["Si", 0.666, 0.8381, 0.5437], ["Si", 0.4988, 0.0035, 0.545], ["Si", 0.6696, 0.3359, 0.5437], ["Si", 0.8374, 0.6707, 0.5441], ["Si", 0.8271, 0.1674, 0.5446], ["C", 0.1714, 0.6659, 0.5321], ["C", 0.3336, 0.002, 0.5314], ["C", 0.163, 0.1641, 0.5313], ["C", 0.3313, 0.4958, 0.5295], ["C", 0.5012, 0.8375, 0.5315], ["C", 0.5026, 0.3345, 0.5304], ["C", 0.6692, 0.6711, 0.5308], ["C", 0.8323, 0.0015, 0.5314], ["C", 0.6634, 0.1683, 0.5308], ["C", 0.8367, 0.5028, 0.5323], ["C", 0.0013, 0.8338, 0.5312], ["C", 0.9992, 0.3329, 0.532], ["Si", 0.1672, 0.6664, 0.4944], ["Si", 0.333, 0.9998, 0.4941], ["Si", 0.1649, 0.1653, 0.494], ["Si", 0.3313, 0.4989, 0.4923], ["Si", 0.5002, 0.8352, 0.494], ["Si", 0.5003, 0.332, 0.4926], ["Si", 0.6684, 0.6688, 0.4927], ["Si", 0.8334, 0.0009, 0.494], ["Si", 0.6661, 0.1667, 0.4938], ["Si", 0.835, 0.5005, 0.4943], ["Si", 0.0008, 0.8336, 0.494], ["Si", 0.9995, 0.3331, 0.4944], ["C", 0.1667, 0.5, 0.4812], ["C", 0.3333, 0.8333, 0.4812], ["C", 0.1667, 1.0, 0.4812], ["C", 0.3333, 0.3333, 0.4812], ["C", 0.5, 0.6667, 0.4812], ["C", 0.5, 0.1667, 0.4812], ["C", 0.6667, 0.5, 0.4812], ["C", 0.8333, 0.8333, 0.4812], ["C", 0.6667, 1.0, 0.4812], ["C", 0.8333, 0.3333, 0.4812], ["C", 0.0, 0.6667, 0.4812], ["C", 0.0, 0.1667, 0.4812], ["Si", 0.1667, 0.5, 0.4437], ["Si", 0.3333, 0.8333, 0.4437], ["Si", 0.1667, 1.0, 0.4437], ["Si", 0.3333, 0.3333, 0.4437], ["Si", 0.5, 0.6667, 0.4437], ["Si", 0.5, 0.1667, 0.4437], ["Si", 0.6667, 0.5, 0.4437], ["Si", 0.8333, 0.8333, 0.4437], ["Si", 0.6667, 1.0, 0.4437], ["Si", 0.8333, 0.3333, 0.4437], ["Si", 0.0, 0.6667, 0.4437], ["Si", 0.0, 0.1667, 0.4437], ["C", 0.1667, 0.6667, 0.4312], ["C", 0.3333, 0.0, 0.4312], ["C", 0.1667, 0.1667, 0.4312], ["C", 0.3333, 0.5, 0.4312], ["C", 0.5, 0.8333, 0.4312], ["C", 0.5, 0.3333, 0.4312], ["C", 0.6667, 0.6667, 0.4312], ["C", 0.8333, 0.0, 0.4312], ["C", 0.6667, 0.1667, 0.4312], ["C", 0.8333, 0.5, 0.4312], ["C", 0.0, 0.8333, 0.4312], ["C", 0.0, 0.3333, 0.4312], ["Si", 0.1667, 0.6667, 0.3937], ["Si", 0.3333, 0.0, 0.3937], ["Si", 0.1667, 0.1667, 0.3937], ["Si", 0.3333, 0.5, 0.3937], ["Si", 0.5, 0.8333, 0.3937], ["Si", 0.5, 0.3333, 0.3937], ["Si", 0.6667, 0.6667, 0.3937], ["Si", 0.8333, 0.0, 0.3937], ["Si", 0.6667, 0.1667, 0.3937], ["Si", 0.8333, 0.5, 0.3937], ["Si", 0.0, 0.8333, 0.3937], ["Si", 0.0, 0.3333, 0.3937], ["C", 1.0, 0.5, 0.3813], ["C", 0.1667, 0.8333, 0.3813], ["C", 0.0, 0.0, 0.3813], ["C", 0.1667, 0.3333, 0.3813], ["C", 0.3333, 0.6667, 0.3813], ["C", 0.3333, 0.1667, 0.3813], ["C", 0.5, 0.5, 0.3813], ["C", 0.6667, 0.8333, 0.3813], ["C", 0.5, 1.0, 0.3813], ["C", 0.6667, 0.3333, 0.3813], ["C", 0.8333, 0.6667, 0.3813], ["C", 0.8333, 0.1667, 0.3813], ["Si", 1.0, 0.5, 0.3438], ["Si", 0.1667, 0.8333, 0.3438], ["Si", 0.0, 0.0, 0.3438], ["Si", 0.1667, 0.3333, 0.3438], ["Si", 0.3333, 0.6667, 0.3438], ["Si", 0.3333, 0.1667, 0.3438], ["Si", 0.5, 0.5, 0.3438], ["Si", 0.6667, 0.8333, 0.3438], ["Si", 0.5, 1.0, 0.3438], ["Si", 0.6667, 0.3333, 0.3438], ["Si", 0.8333, 0.6667, 0.3438], ["Si", 0.8333, 0.1667, 0.3438], ["C", 0.1667, 0.6667, 0.3313], ["C", 0.3333, 0.0, 0.3313], ["C", 0.1667, 0.1667, 0.3313], ["C", 0.3333, 0.5, 0.3313], ["C", 0.5, 0.8333, 0.3313], ["C", 0.5, 0.3333, 0.3313], ["C", 0.6667, 0.6667, 0.3313], ["C", 0.8333, 0.0, 0.3313], ["C", 0.6667, 0.1667, 0.3313], ["C", 0.8333, 0.5, 0.3313], ["C", 0.0, 0.8333, 0.3313], ["C", 0.0, 0.3333, 0.3313], ["H", 0.1667, 0.6667, 0.31], ["H", 0.3333, 0.0, 0.31], ["H", 0.1667, 0.1667, 0.31], ["H", 0.3333, 0.5, 0.31], ["H", 0.5, 0.8333, 0.31], ["H", 0.5, 0.3333, 0.31], ["H", 0.6667, 0.6667, 0.31], ["H", 0.8333, 0.0, 0.31], ["H", 0.6667, 0.1667, 0.31], ["H", 0.8333, 0.5, 0.31], ["H", 0.0, 0.8333, 0.31], ["H", 0.0, 0.3333, 0.31], ["Si", 0.9993, 0.5004, 0.9965], ["Si", 0.1724, 0.8353, 0.9992], ["Si", 0.9981, 0.9931, 0.998], ["Si", 0.1657, 0.333, 0.998], ["Si", 0.3387, 0.6697, 0.9989], ["Si", 0.3329, 0.1672, 0.9991], ["Si", 0.4967, 0.5034, 0.9991], ["Si", 0.6675, 0.835, 0.0121], ["Si", 0.5023, 0.0036, 0.9993], ["Si", 0.6664, 0.3366, 0.9983], ["Si", 0.8332, 0.6669, 0.9992], ["Si", 0.8313, 0.1616, 0.9983], ["C", 0.1684, 0.6661, 0.0111], ["C", 0.3361, 0.0027, 0.0124], ["C", 0.1642, 0.1643, 0.011], ["C", 0.3311, 0.5003, 0.0122], ["C", 0.5008, 0.837, 0.0134], ["C", 0.4985, 0.3357, 0.0114], ["C", 0.6661, 0.6662, 0.0134], ["C", 0.837, 0.0006, 0.0133], ["C", 0.6681, 0.1684, 0.0116], ["C", 0.8343, 0.5012, 0.0115], ["C", 0.0021, 0.8318, 0.0119], ["C", 0.9979, 0.3321, 0.0106], ["Si", 0.1659, 0.6654, 0.0489], ["Si", 0.3338, 0.0011, 0.0497], ["Si", 0.1666, 0.1662, 0.049], ["Si", 0.3318, 0.4991, 0.0494], ["Si", 0.4982, 0.834, 0.0511], ["Si", 0.4991, 0.3332, 0.0492], ["Si", 0.6666, 0.6646, 0.0511], ["Si", 0.8361, 0.0022, 0.051], ["Si", 0.6672, 0.168, 0.0492], ["Si", 0.8344, 0.5001, 0.049], ["Si", 0.0012, 0.8331, 0.0493], ["Si", 0.9996, 0.334, 0.0487], ["C", 0.1667, 0.5, 0.0623], ["C", 0.3333, 0.8333, 0.0623], ["C", 0.1667, 1.0, 0.0623], ["C", 0.3333, 0.3333, 0.0623], ["C", 0.5, 0.6667, 0.0623], ["C", 0.5, 0.1667, 0.0623], ["C", 0.6667, 0.5, 0.0623], ["C", 0.8333, 0.8333, 0.0623], ["C", 0.6667, 1.0, 0.0623], ["C", 0.8333, 0.3333, 0.0623], ["C", 0.0, 0.6667, 0.0623], ["C", 0.0, 0.1667, 0.0623], ["Si", 0.1667, 0.5, 0.0999], ["Si", 0.3333, 0.8333, 0.0999], ["Si", 0.1667, 1.0, 0.0999], ["Si", 0.3333, 0.3333, 0.0999], ["Si", 0.5, 0.6667, 0.0999], ["Si", 0.5, 0.1667, 0.0999], ["Si", 0.6667, 0.5, 0.0999], ["Si", 0.8333, 0.8333, 0.0999], ["Si", 0.6667, 1.0, 0.0999], ["Si", 0.8333, 0.3333, 0.0999], ["Si", 0.0, 0.6667, 0.0999], ["Si", 0.0, 0.1667, 0.0999], ["C", 0.1667, 0.6667, 0.1124], ["C", 0.3333, 0.0, 0.1124], ["C", 0.1667, 0.1667, 0.1124], ["C", 0.3333, 0.5, 0.1124], ["C", 0.5, 0.8333, 0.1124], ["C", 0.5, 0.3333, 0.1124], ["C", 0.6667, 0.6667, 0.1124], ["C", 0.8333, 0.0, 0.1124], ["C", 0.6667, 0.1667, 0.1124], ["C", 0.8333, 0.5, 0.1124], ["C", 0.0, 0.8333, 0.1124], ["C", 0.0, 0.3333, 0.1124], ["Si", 0.1667, 0.6667, 0.1498], ["Si", 0.3333, 0.0, 0.1498], ["Si", 0.1667, 0.1667, 0.1498], ["Si", 0.3333, 0.5, 0.1498], ["Si", 0.5, 0.8333, 0.1498], ["Si", 0.5, 0.3333, 0.1498], ["Si", 0.6667, 0.6667, 0.1498], ["Si", 0.8333, 0.0, 0.1498], ["Si", 0.6667, 0.1667, 0.1498], ["Si", 0.8333, 0.5, 0.1498], ["Si", 0.0, 0.8333, 0.1498], ["Si", 0.0, 0.3333, 0.1498], ["C", 1.0, 0.5, 0.1622], ["C", 0.1667, 0.8333, 0.1622], ["C", 0.0, 0.0, 0.1622], ["C", 0.1667, 0.3333, 0.1622], ["C", 0.3333, 0.6667, 0.1622], ["C", 0.3333, 0.1667, 0.1622], ["C", 0.5, 0.5, 0.1622], ["C", 0.6667, 0.8333, 0.1622], ["C", 0.5, 1.0, 0.1622], ["C", 0.6667, 0.3333, 0.1622], ["C", 0.8333, 0.6667, 0.1622], ["C", 0.8333, 0.1667, 0.1622], ["Si", 1.0, 0.5, 0.1998], ["Si", 0.1667, 0.8333, 0.1998], ["Si", 0.0, 0.0, 0.1998], ["Si", 0.1667, 0.3333, 0.1998], ["Si", 0.3333, 0.6667, 0.1998], ["Si", 0.3333, 0.1667, 0.1998], ["Si", 0.5, 0.5, 0.1998], ["Si", 0.6667, 0.8333, 0.1998], ["Si", 0.5, 1.0, 0.1998], ["Si", 0.6667, 0.3333, 0.1998], ["Si", 0.8333, 0.6667, 0.1998], ["Si", 0.8333, 0.1667, 0.1998], ["C", 0.1667, 0.6667, 0.2123], ["C", 0.3333, 0.0, 0.2123], ["C", 0.1667, 0.1667, 0.2123], ["C", 0.3333, 0.5, 0.2123], ["C", 0.5, 0.8333, 0.2123], ["C", 0.5, 0.3333, 0.2123], ["C", 0.6667, 0.6667, 0.2123], ["C", 0.8333, 0.0, 0.2123], ["C", 0.6667, 0.1667, 0.2123], ["C", 0.8333, 0.5, 0.2123], ["C", 0.0, 0.8333, 0.2123], ["C", 0.0, 0.3333, 0.2123], ["H", 0.1667, 0.6667, 0.2335], ["H", 0.3333, 0.0, 0.2335], ["H", 0.1667, 0.1667, 0.2335], ["H", 0.3333, 0.5, 0.2335], ["H", 0.5, 0.8333, 0.2335], ["H", 0.5, 0.3333, 0.2335], ["H", 0.6667, 0.6667, 0.2335], ["H", 0.8333, 0.0, 0.2335], ["H", 0.6667, 0.1667, 0.2335], ["H", 0.8333, 0.5, 0.2335], ["H", 0.0, 0.8333, 0.2335], ["H", 0.0, 0.3333, 0.2335], ["O", 0.3566, 0.415, 0.6906], ["O", 0.5033, 0.1413, 0.9239], ["Ba", 0.0583, 0.8534, 0.7687], ["Ba", 0.438, 0.8438, 0.805], ["O", 0.305, 0.536, 0.6439], ["Ba", 0.6942, 0.9249, 0.8615], ["O", 0.1701, 0.3336, 0.9657], ["O", 0.67, 0.6713, 0.8517], ["O", 0.5808, 0.785, 0.7094], ["O", 0.0842, 0.1253, 0.773], ["O", 0.4834, 0.202, 0.6203], ["Ti", 0.5644, 0.1418, 0.7256], ["O", 0.4596, 0.2344, 0.7304], ["O", 0.0094, 0.5042, 0.5783], ["Ba", 0.9829, 0.2269, 0.6108], ["O", 0.0003, 0.5044, 0.9639], ["O", 0.8013, 0.1656, 0.5759], ["O", 0.6625, 0.3374, 0.5765], ["O", 0.6701, 0.8308, 0.5762], ["O", 0.8008, 0.3159, 0.8004], ["Ba", 0.4665, 0.2463, 0.6692], ["Ba", 0.3716, 0.5009, 0.8592], ["O", 0.1611, 0.5225, 0.8335], ["Ba", 0.5074, 0.2271, 0.7886], ["Ba", 0.5585, 0.6585, 0.6646], ["O", 0.8907, 0.989, 0.7044], ["O", 0.2267, 0.9614, 0.9182], ["O", 0.8699, 0.954, 0.6256], ["Ba", 0.6742, 0.8002, 0.9514], ["O", 0.7114, 0.6763, 0.909], ["Ba", 0.4717, 0.1045, 0.8767], ["O", 0.7573, 0.6664, 0.7004], ["O", 0.3431, 0.1939, 0.5747], ["O", 0.4937, 0.9943, 0.9671], ["O", 0.8283, 0.6825, 0.5763], ["Ba", 0.197, 0.0168, 0.6093], ["Ba", 0.8154, 0.078, 0.7719], ["O", 0.7431, 0.2241, 0.6266], ["O", 0.7332, 0.165, 0.878], ["Ti", 0.7369, 0.6022, 0.878], ["Ba", 0.5184, 0.3969, 0.9301], ["O", 0.9189, 0.6432, 0.8074], ["Ba", 0.1691, 0.1213, 0.7166], ["Ba", 0.3571, 0.7547, 0.7356], ["O", 0.7854, 0.8103, 0.7542], ["O", 0.7238, 0.4823, 0.7652], ["Ba", 0.1202, 0.1452, 0.9306], ["Ti", 0.7601, 0.8186, 0.7192], ["Ba", 0.6664, 0.6622, 0.8015], ["Ti", 0.8737, 0.4942, 0.7848], ["Ti", 0.7976, 0.8218, 0.5987], ["Ti", 0.3556, 0.0206, 0.9462], ["Ba", 0.9282, 0.5436, 0.7169], ["Ba", 0.1849, 0.43, 0.7888], ["Ba", 0.2362, 0.6845, 0.6074], ["O", 0.5403, 0.0292, 0.7548], ["Ba", 0.146, 0.7441, 0.8453], ["O", 0.9747, 0.9749, 0.9663], ["Ba", 0.2525, 0.8339, 0.6774], ["O", 0.3725, 0.6945, 0.9676], ["O", 0.1836, 0.5703, 0.6957], ["O", 0.0666, 0.7375, 0.6388], ["O", 0.1924, 0.8507, 0.967], ["O", 0.18, 0.3385, 0.5761], ["O", 0.7532, 0.2613, 0.7166], ["O", 0.6961, 0.6631, 0.6217], ["O", 0.5011, 0.0143, 0.5777], ["O", 0.3294, 0.1581, 0.9655], ["Ba", 0.9553, 0.8616, 0.6636], ["O", 0.5029, 0.0414, 0.6945], ["O", 0.8142, 0.6725, 0.9677], ["O", 0.1733, 0.8347, 0.5762], ["O", 0.9246, 0.6357, 0.8767], ["O", 0.6232, 0.4072, 0.877], ["O", 0.3785, 0.3512, 0.8127], ["O", 0.0337, 0.5523, 0.7633], ["O", 0.5065, 0.5318, 0.9677], ["Ti", 0.2126, 0.4451, 0.6752], ["O", 0.4338, 0.8548, 0.8546], ["Ba", 0.5198, 0.5018, 0.7371], ["Ba", 0.7816, 0.1238, 0.6767], ["O", 0.2814, 0.3824, 0.9023], ["O", 0.0477, 0.2845, 0.6673], ["O", 0.374, 0.6462, 0.5741], ["Ba", 0.8516, 0.528, 0.6141], ["Ba", 0.4364, 0.4476, 0.5966], ["Ba", 0.7728, 0.2575, 0.9339], ["O", 0.8192, 0.1264, 0.967], ["O", 0.6985, 0.9215, 0.8104], ["O", 0.2229, 0.0573, 0.6673], ["O", 0.4128, 0.6215, 0.7692], ["Ba", 0.1595, 0.1215, 0.8196], ["O", 0.2741, 0.9774, 0.8066], ["Ti", 0.611, 0.179, 0.6001], ["O", 0.6622, 0.3398, 0.9666], ["Ba", 0.9905, 0.7204, 0.9333], ["Ba", 0.2214, 0.5351, 0.9347], ["Ba", 0.867, 0.383, 0.8522], ["O", 0.1266, 0.841, 0.72], ["O", 0.979, 0.9827, 0.577]]}, "structure_after_r2scan": {"lattice_angstrom": [[9.228, 5.328, 0.0], [-9.228, 5.328, 0.0], [0.0, 0.0, 50.418]], "sites_fractional": [["Si", 0.0026, 0.4991, 0.5459], ["Si", 0.1676, 0.8319, 0.5446], ["Si", 0.9951, 0.9959, 0.5449], ["Si", 0.1628, 0.329, 0.5446], ["Si", 0.3404, 0.665, 0.5436], ["Si", 0.33, 0.168, 0.5439], ["Si", 0.5006, 0.5005, 0.5333], ["Si", 0.6643, 0.8357, 0.5437], ["Si", 0.498, 0.0015, 0.5448], ["Si", 0.6683, 0.3342, 0.5438], ["Si", 0.8364, 0.6689, 0.5439], ["Si", 0.8259, 0.1661, 0.5446], ["C", 0.1698, 0.665, 0.5322], ["C", 0.3325, 0.0012, 0.5318], ["C", 0.1618, 0.1632, 0.5316], ["C", 0.3306, 0.4953, 0.5298], ["C", 0.5005, 0.8362, 0.5314], ["C", 0.5015, 0.3334, 0.5306], ["C", 0.6682, 0.6695, 0.5309], ["C", 0.8313, 0.0003, 0.5318], ["C", 0.6627, 0.1671, 0.5309], ["C", 0.835, 0.5012, 0.5323], ["C", 0.0005, 0.8332, 0.5314], ["C", 0.9977, 0.3316, 0.5321], ["Si", 0.1672, 0.6665, 0.4945], ["Si", 0.3327, 0.9996, 0.4943], ["Si", 0.1643, 0.1647, 0.4942], ["Si", 0.3311, 0.4986, 0.4924], ["Si", 0.5002, 0.8351, 0.4939], ["Si", 0.5001, 0.3318, 0.4925], ["Si", 0.6683, 0.6685, 0.4926], ["Si", 0.8332, 0.0008, 0.4942], ["Si", 0.6661, 0.1667, 0.4938], ["Si", 0.8347, 0.5002, 0.4943], ["Si", 0.0008, 0.8335, 0.4941], ["Si", 0.9992, 0.3325, 0.4945], ["C", 0.1667, 0.5, 0.4812], ["C", 0.3333, 0.8333, 0.4812], ["C", 0.1667, 1.0, 0.4812], ["C", 0.3333, 0.3333, 0.4812], ["C", 0.5, 0.6667, 0.4812], ["C", 0.5, 0.1667, 0.4812], ["C", 0.6667, 0.5, 0.4812], ["C", 0.8333, 0.8333, 0.4812], ["C", 0.6667, 1.0, 0.4812], ["C", 0.8333, 0.3333, 0.4812], ["C", 0.0, 0.6667, 0.4812], ["C", 0.0, 0.1667, 0.4812], ["Si", 0.1667, 0.5, 0.4437], ["Si", 0.3333, 0.8333, 0.4437], ["Si", 0.1667, 1.0, 0.4437], ["Si", 0.3333, 0.3333, 0.4437], ["Si", 0.5, 0.6667, 0.4437], ["Si", 0.5, 0.1667, 0.4437], ["Si", 0.6667, 0.5, 0.4437], ["Si", 0.8333, 0.8333, 0.4437], ["Si", 0.6667, 1.0, 0.4437], ["Si", 0.8333, 0.3333, 0.4437], ["Si", 0.0, 0.6667, 0.4437], ["Si", 0.0, 0.1667, 0.4437], ["C", 0.1667, 0.6667, 0.4312], ["C", 0.3333, 0.0, 0.4312], ["C", 0.1667, 0.1667, 0.4312], ["C", 0.3333, 0.5, 0.4312], ["C", 0.5, 0.8333, 0.4312], ["C", 0.5, 0.3333, 0.4312], ["C", 0.6667, 0.6667, 0.4312], ["C", 0.8333, 0.0, 0.4312], ["C", 0.6667, 0.1667, 0.4312], ["C", 0.8333, 0.5, 0.4312], ["C", 0.0, 0.8333, 0.4312], ["C", 0.0, 0.3333, 0.4312], ["Si", 0.1667, 0.6667, 0.3937], ["Si", 0.3333, 0.0, 0.3937], ["Si", 0.1667, 0.1667, 0.3937], ["Si", 0.3333, 0.5, 0.3937], ["Si", 0.5, 0.8333, 0.3937], ["Si", 0.5, 0.3333, 0.3937], ["Si", 0.6667, 0.6667, 0.3937], ["Si", 0.8333, 0.0, 0.3937], ["Si", 0.6667, 0.1667, 0.3937], ["Si", 0.8333, 0.5, 0.3937], ["Si", 0.0, 0.8333, 0.3937], ["Si", 0.0, 0.3333, 0.3937], ["C", 1.0, 0.5, 0.3813], ["C", 0.1667, 0.8333, 0.3813], ["C", 0.0, 0.0, 0.3813], ["C", 0.1667, 0.3333, 0.3813], ["C", 0.3333, 0.6667, 0.3813], ["C", 0.3333, 0.1667, 0.3813], ["C", 0.5, 0.5, 0.3813], ["C", 0.6667, 0.8333, 0.3813], ["C", 0.5, 1.0, 0.3813], ["C", 0.6667, 0.3333, 0.3813], ["C", 0.8333, 0.6667, 0.3813], ["C", 0.8333, 0.1667, 0.3813], ["Si", 1.0, 0.5, 0.3438], ["Si", 0.1667, 0.8333, 0.3438], ["Si", 0.0, 0.0, 0.3438], ["Si", 0.1667, 0.3333, 0.3438], ["Si", 0.3333, 0.6667, 0.3438], ["Si", 0.3333, 0.1667, 0.3438], ["Si", 0.5, 0.5, 0.3438], ["Si", 0.6667, 0.8333, 0.3438], ["Si", 0.5, 1.0, 0.3438], ["Si", 0.6667, 0.3333, 0.3438], ["Si", 0.8333, 0.6667, 0.3438], ["Si", 0.8333, 0.1667, 0.3438], ["C", 0.1667, 0.6667, 0.3313], ["C", 0.3333, 0.0, 0.3313], ["C", 0.1667, 0.1667, 0.3313], ["C", 0.3333, 0.5, 0.3313], ["C", 0.5, 0.8333, 0.3313], ["C", 0.5, 0.3333, 0.3313], ["C", 0.6667, 0.6667, 0.3313], ["C", 0.8333, 0.0, 0.3313], ["C", 0.6667, 0.1667, 0.3313], ["C", 0.8333, 0.5, 0.3313], ["C", 0.0, 0.8333, 0.3313], ["C", 0.0, 0.3333, 0.3313], ["H", 0.1667, 0.6667, 0.31], ["H", 0.3333, 0.0, 0.31], ["H", 0.1667, 0.1667, 0.31], ["H", 0.3333, 0.5, 0.31], ["H", 0.5, 0.8333, 0.31], ["H", 0.5, 0.3333, 0.31], ["H", 0.6667, 0.6667, 0.31], ["H", 0.8333, 0.0, 0.31], ["H", 0.6667, 0.1667, 0.31], ["H", 0.8333, 0.5, 0.31], ["H", 0.0, 0.8333, 0.31], ["H", 0.0, 0.3333, 0.31], ["Si", 0.9994, 0.4996, 0.9972], ["Si", 0.1717, 0.8344, 0.9997], ["Si", 0.9967, 0.9911, 0.9986], ["Si", 0.1651, 0.3314, 0.9986], ["Si", 0.3377, 0.6683, 0.9993], ["Si", 0.3326, 0.1659, 0.9994], ["Si", 0.4962, 0.5023, 0.9993], ["Si", 0.6668, 0.8343, 0.0112], ["Si", 0.5016, 0.0024, 0.9998], ["Si", 0.6671, 0.3354, 0.9986], ["Si", 0.8325, 0.6651, 0.9996], ["Si", 0.8313, 0.1609, 0.9988], ["C", 0.1682, 0.6656, 0.0113], ["C", 0.3354, 0.0019, 0.0127], ["C", 0.1639, 0.163, 0.0111], ["C", 0.3306, 0.4988, 0.0124], ["C", 0.5001, 0.8357, 0.0135], ["C", 0.4986, 0.3346, 0.0114], ["C", 0.6658, 0.6657, 0.0134], ["C", 0.8362, 0.9995, 0.0135], ["C", 0.6679, 0.1675, 0.0118], ["C", 0.8341, 0.5, 0.0118], ["C", 0.0016, 0.8302, 0.0121], ["C", 0.998, 0.3314, 0.0109], ["Si", 0.1659, 0.6653, 0.049], ["Si", 0.3338, 0.001, 0.0497], ["Si", 0.1664, 0.1657, 0.049], ["Si", 0.3316, 0.4988, 0.0494], ["Si", 0.4984, 0.8338, 0.0511], ["Si", 0.499, 0.3331, 0.0492], ["Si", 0.6665, 0.665, 0.051], ["Si", 0.8355, 0.0015, 0.051], ["Si", 0.6671, 0.1677, 0.0492], ["Si", 0.8344, 0.5, 0.0491], ["Si", 0.0011, 0.8326, 0.0494], ["Si", 0.9994, 0.3337, 0.0488], ["C", 0.1667, 0.5, 0.0623], ["C", 0.3333, 0.8333, 0.0623], ["C", 0.1667, 1.0, 0.0623], ["C", 0.3333, 0.3333, 0.0623], ["C", 0.5, 0.6667, 0.0623], ["C", 0.5, 0.1667, 0.0623], ["C", 0.6667, 0.5, 0.0623], ["C", 0.8333, 0.8333, 0.0623], ["C", 0.6667, 1.0, 0.0623], ["C", 0.8333, 0.3333, 0.0623], ["C", 0.0, 0.6667, 0.0623], ["C", 0.0, 0.1667, 0.0623], ["Si", 0.1667, 0.5, 0.0999], ["Si", 0.3333, 0.8333, 0.0999], ["Si", 0.1667, 1.0, 0.0999], ["Si", 0.3333, 0.3333, 0.0999], ["Si", 0.5, 0.6667, 0.0999], ["Si", 0.5, 0.1667, 0.0999], ["Si", 0.6667, 0.5, 0.0999], ["Si", 0.8333, 0.8333, 0.0999], ["Si", 0.6667, 1.0, 0.0999], ["Si", 0.8333, 0.3333, 0.0999], ["Si", 0.0, 0.6667, 0.0999], ["Si", 0.0, 0.1667, 0.0999], ["C", 0.1667, 0.6667, 0.1124], ["C", 0.3333, 0.0, 0.1124], ["C", 0.1667, 0.1667, 0.1124], ["C", 0.3333, 0.5, 0.1124], ["C", 0.5, 0.8333, 0.1124], ["C", 0.5, 0.3333, 0.1124], ["C", 0.6667, 0.6667, 0.1124], ["C", 0.8333, 0.0, 0.1124], ["C", 0.6667, 0.1667, 0.1124], ["C", 0.8333, 0.5, 0.1124], ["C", 0.0, 0.8333, 0.1124], ["C", 0.0, 0.3333, 0.1124], ["Si", 0.1667, 0.6667, 0.1498], ["Si", 0.3333, 0.0, 0.1498], ["Si", 0.1667, 0.1667, 0.1498], ["Si", 0.3333, 0.5, 0.1498], ["Si", 0.5, 0.8333, 0.1498], ["Si", 0.5, 0.3333, 0.1498], ["Si", 0.6667, 0.6667, 0.1498], ["Si", 0.8333, 0.0, 0.1498], ["Si", 0.6667, 0.1667, 0.1498], ["Si", 0.8333, 0.5, 0.1498], ["Si", 0.0, 0.8333, 0.1498], ["Si", 0.0, 0.3333, 0.1498], ["C", 1.0, 0.5, 0.1622], ["C", 0.1667, 0.8333, 0.1622], ["C", 0.0, 0.0, 0.1622], ["C", 0.1667, 0.3333, 0.1622], ["C", 0.3333, 0.6667, 0.1622], ["C", 0.3333, 0.1667, 0.1622], ["C", 0.5, 0.5, 0.1622], ["C", 0.6667, 0.8333, 0.1622], ["C", 0.5, 1.0, 0.1622], ["C", 0.6667, 0.3333, 0.1622], ["C", 0.8333, 0.6667, 0.1622], ["C", 0.8333, 0.1667, 0.1622], ["Si", 1.0, 0.5, 0.1998], ["Si", 0.1667, 0.8333, 0.1998], ["Si", 0.0, 0.0, 0.1998], ["Si", 0.1667, 0.3333, 0.1998], ["Si", 0.3333, 0.6667, 0.1998], ["Si", 0.3333, 0.1667, 0.1998], ["Si", 0.5, 0.5, 0.1998], ["Si", 0.6667, 0.8333, 0.1998], ["Si", 0.5, 1.0, 0.1998], ["Si", 0.6667, 0.3333, 0.1998], ["Si", 0.8333, 0.6667, 0.1998], ["Si", 0.8333, 0.1667, 0.1998], ["C", 0.1667, 0.6667, 0.2123], ["C", 0.3333, 0.0, 0.2123], ["C", 0.1667, 0.1667, 0.2123], ["C", 0.3333, 0.5, 0.2123], ["C", 0.5, 0.8333, 0.2123], ["C", 0.5, 0.3333, 0.2123], ["C", 0.6667, 0.6667, 0.2123], ["C", 0.8333, 0.0, 0.2123], ["C", 0.6667, 0.1667, 0.2123], ["C", 0.8333, 0.5, 0.2123], ["C", 0.0, 0.8333, 0.2123], ["C", 0.0, 0.3333, 0.2123], ["H", 0.1667, 0.6667, 0.2335], ["H", 0.3333, 0.0, 0.2335], ["H", 0.1667, 0.1667, 0.2335], ["H", 0.3333, 0.5, 0.2335], ["H", 0.5, 0.8333, 0.2335], ["H", 0.5, 0.3333, 0.2335], ["H", 0.6667, 0.6667, 0.2335], ["H", 0.8333, 0.0, 0.2335], ["H", 0.6667, 0.1667, 0.2335], ["H", 0.8333, 0.5, 0.2335], ["H", 0.0, 0.8333, 0.2335], ["H", 0.0, 0.3333, 0.2335], ["O", 0.3701, 0.4169, 0.6897], ["O", 0.5058, 0.139, 0.9246], ["Ba", 0.0701, 0.8566, 0.7681], ["Ba", 0.4529, 0.8539, 0.8049], ["O", 0.3206, 0.5413, 0.643], ["Ba", 0.6891, 0.9094, 0.8638], ["O", 0.1692, 0.3305, 0.9663], ["O", 0.6787, 0.6618, 0.8509], ["O", 0.5972, 0.8023, 0.7086], ["O", 0.0894, 0.1269, 0.7748], ["O", 0.4823, 0.1791, 0.6202], ["Ti", 0.573, 0.1476, 0.7263], ["O", 0.4682, 0.2394, 0.7324], ["O", 0.0044, 0.4994, 0.5781], ["Ba", 0.9793, 0.216, 0.6104], ["O", 0.0013, 0.5036, 0.9646], ["O", 0.7984, 0.1633, 0.5762], ["O", 0.6598, 0.3335, 0.5768], ["O", 0.6668, 0.8259, 0.5765], ["O", 0.794, 0.3173, 0.8013], ["Ba", 0.4813, 0.2504, 0.6671], ["Ba", 0.3743, 0.4841, 0.8598], ["O", 0.1535, 0.5007, 0.835], ["Ba", 0.5033, 0.2297, 0.7892], ["Ba", 0.5741, 0.6808, 0.6623], ["O", 0.9085, 0.9985, 0.7042], ["O", 0.2295, 0.9579, 0.9178], ["O", 0.8533, 0.9426, 0.6269], ["Ba", 0.6766, 0.7961, 0.9517], ["O", 0.7211, 0.6787, 0.9078], ["Ba", 0.4705, 0.0982, 0.8785], ["O", 0.7687, 0.6757, 0.7003], ["O", 0.3426, 0.1967, 0.5751], ["O", 0.4935, 0.9936, 0.9675], ["O", 0.8273, 0.6804, 0.5762], ["Ba", 0.2055, 0.0162, 0.6088], ["Ba", 0.825, 0.0863, 0.7719], ["O", 0.748, 0.2262, 0.6272], ["O", 0.7384, 0.1508, 0.8805], ["Ti", 0.7443, 0.5947, 0.878], ["Ba", 0.523, 0.3947, 0.9314], ["O", 0.9305, 0.6492, 0.8069], ["Ba", 0.1868, 0.1294, 0.7154], ["Ba", 0.3712, 0.7587, 0.7358], ["O", 0.7967, 0.8213, 0.7538], ["O", 0.7314, 0.4917, 0.7656], ["Ba", 0.1177, 0.1404, 0.9322], ["Ti", 0.7735, 0.8293, 0.7187], ["Ba", 0.6822, 0.676, 0.8008], ["Ti", 0.8774, 0.4951, 0.7851], ["Ti", 0.7973, 0.8186, 0.5981], ["Ti", 0.3552, 0.0169, 0.9467], ["Ba", 0.9486, 0.5483, 0.7169], ["Ba", 0.1969, 0.4252, 0.7899], ["Ba", 0.2238, 0.6714, 0.607], ["O", 0.5481, 0.032, 0.7552], ["Ba", 0.1486, 0.7289, 0.8452], ["O", 0.9722, 0.9688, 0.9668], ["Ba", 0.2671, 0.8377, 0.677], ["O", 0.3707, 0.6925, 0.968], ["O", 0.2058, 0.576, 0.6957], ["O", 0.0685, 0.7326, 0.6406], ["O", 0.1922, 0.8509, 0.9674], ["O", 0.1767, 0.3387, 0.5765], ["O", 0.7629, 0.2661, 0.7182], ["O", 0.694, 0.6547, 0.6212], ["O", 0.5008, 0.0087, 0.5777], ["O", 0.3299, 0.156, 0.9658], ["Ba", 0.9644, 0.8651, 0.6632], ["O", 0.5133, 0.0522, 0.6947], ["O", 0.8118, 0.6675, 0.968], ["O", 0.169, 0.83, 0.5766], ["O", 0.9302, 0.6221, 0.8773], ["O", 0.6281, 0.4, 0.8786], ["O", 0.3624, 0.3308, 0.8162], ["O", 0.0359, 0.5435, 0.7637], ["O", 0.505, 0.5305, 0.9679], ["Ti", 0.2292, 0.4499, 0.6743], ["O", 0.4348, 0.8492, 0.8538], ["Ba", 0.5386, 0.5105, 0.7353], ["Ba", 0.7909, 0.1291, 0.6775], ["O", 0.2834, 0.3731, 0.9029], ["O", 0.0603, 0.2906, 0.6673], ["O", 0.3712, 0.6485, 0.5742], ["Ba", 0.8488, 0.525, 0.6134], ["Ba", 0.4338, 0.4568, 0.5949], ["Ba", 0.7769, 0.2566, 0.9345], ["O", 0.8218, 0.1259, 0.9674], ["O", 0.716, 0.932, 0.8117], ["O", 0.2333, 0.0599, 0.6682], ["O", 0.4294, 0.6255, 0.7704], ["Ba", 0.1471, 0.1001, 0.8212], ["O", 0.2775, 0.9735, 0.8059], ["Ti", 0.6182, 0.1731, 0.5992], ["O", 0.665, 0.3386, 0.9669], ["Ba", 0.9918, 0.7175, 0.9342], ["Ba", 0.2193, 0.5283, 0.9361], ["Ba", 0.8648, 0.3652, 0.8529], ["O", 0.145, 0.8365, 0.7204], ["O", 0.9765, 0.9807, 0.5777]]}, "definitions": "The barrier for holes is the channel's valence edge less the insulator's, and that for electrons is the insulator's conduction edge less the channel's. By our own rule, the glass's valence edge passes over one filled level for every 20 anions, which in oxides usually puts it 0.2 to 0.7 eV under the highest, and with nitrogen can put it further. Its conduction edge passes over up to as many empty levels that are spread over fewer than ten atoms.", "run_times": ["r²SCAN and HSE06 on the channel's crystal (8 atoms): 8 s on 16 vCPUs (Intel Xeon).", "melt, quench and vibrations of the glass with PET-MAD, 6 runs (88 atoms): 567 to 1,671 s each on 4 vCPUs (AMD EPYC, Intel Xeon).", "r²SCAN relaxation of the glass in the DFT code, 6 runs (88 atoms): 471 to 1,022 s each on 16 vCPUs (Intel Xeon).", "levels of the glass in the DFT code, once with HSE06 and twice with dielectric-dependent PBE0, 6 runs (88 atoms): 453 to 738 s each on 16 vCPUs (Intel Xeon).", "melt and quench of the insulator on the channel with PET-MAD, 10 runs (268 atoms): 970 to 1,612 s each on 16 vCPUs (AMD EPYC).", "r²SCAN relaxation of the stack in the DFT code, 10 runs (364 atoms): 248 to 932 s each on 16 vCPUs (AMD EPYC, Intel Xeon)."]}